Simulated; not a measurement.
{"formula": "ZrSn2Se4", "space_group": "Pbam", "property": "effective masses", "method": {"name": "r²SCAN+rVV10 without spin–orbit coupling or phonons, as the bare bands' conductivity masses, averaged over each edge's carriers at 300 K", "program": "The DFT code and BoltzTraP2 26.3.1", "known_error": "In our tests against HSE06 with spin–orbit coupling, r²SCAN's mean masses were 8% off for the electrons of 12 semiconductors and 13% off for the holes of nine, which were mostly too light."}, "notes": ["A carrier's mass is the harmonic mean over directions.", "The distance to the next band is the least at one k-point, among the states within 0.1 eV of the edge.", "Spin–orbit coupling on its heavy atoms can change the masses markedly.", "Coordinates of k are in the reciprocal axes of the conventional cell."], "caution": "The crystal's structure or ground state is in some doubt; see the notes after the results.", "structure": {"cell": {"a": 7.953, "b": 12.875, "c": 3.896}, "sites": [["Zr", "2a", 0, 0, 0], ["Sn", "4h", 0.1628, 0.3479, 0.5], ["Se", "4g", 0.1099, 0.8011, 0], ["Se", "4h", 0.2237, 0.0505, 0.5]], "relaxed_in": "r²SCAN+rVV10", "starting_structure": "a calculated one from the Alexandria database"}, "values": {"electron_mass_mₑ": 0.68, "electron_masses_by_direction_mₑ": {"along c": 0.25, "along a": 3.9, "along b": 9.5}, "electron_density_of_states_mass_mₑ": 2.3, "effective_density_of_conduction_states_at_300_K_per_cm3": 8.8e+19, "conduction_bottom_at": "near k = (0.13, 0, 0)", "distance_to_the_next_conduction_band_eV": 0.0, "hole_mass_mₑ": 0.54, "hole_masses_by_direction_mₑ": {"along a": 0.31, "along c": 0.77, "along b": 1.0}, "hole_density_of_states_mass_mₑ": 0.93, "effective_density_of_valence_states_at_300_K_per_cm3": 2.2e+19, "valence_top_at": "near k = (0.38, 0, 0)", "distance_to_the_next_valence_band_eV": 0.1}, "ground_state": {"method": "r²SCAN+rVV10", "program": "dft", "energy_above_hull_meV_per_atom": 38, "magnetic_order": "none"}, "notes_on_the_results": {"notes": ["The remaining notes are on the crystal's structure and ground state.", "At its size, the gap in r²SCAN+rVV10 is typically 20 to 40% too narrow, by our tests, and can be under half the real one."]}, "run_times": {"this_property": ["r²SCAN+rVV10 single point with band energies, 6 runs (14 atoms, 60 k-points): from 12 s (bands at 38 k-points) to 30 s (bands at 320 k-points) on 16 vCPUs (AMD EPYC), summing to 2.3 min.", "r²SCAN+rVV10 single point with band energies (14 atoms, 60 k-points, bands at 1 k-point): 16 s on 4 vCPUs (AMD EPYC).", "BoltzTraP2, band interpolation and Boltzmann transport (14 atoms, 4 bands, 647 irreducible k-points): 14 s on 4 vCPUs (AMD EPYC).", "Together these used 39 vCPU-minutes."]}}